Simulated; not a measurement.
{"formula": "Cs2Rb2ZnBi2", "space_group": "R-3m", "property": "lattice thermal conductivity", "of": {"temperature_K": 300}, "method": {"name": "the phonons' Boltzmann equation with three-phonon, four-phonon and isotope scattering, and wave-like tunnelling between branches, on forces from r²SCAN+rVV10", "program": "The DFT code, phono3py 4.13 and FourPhonon 1.3, with our own scripts for the force constants", "known_error": "In our test of r²SCAN near 300 K on 7 crystals with such strongly damped phonons, it was typically a factor of 1.4 from the measured value, and mostly too low."}, "notes": ["The crystal is taken as perfectly ordered, and any mixing of its elements on one kind of site, as in a solid solution, would usually lower the conductivity, and greatly if their masses differ widely.", "The conductivity is a mean over directions, for the perfect lattice as it is at 0 K, whether or not that survives to this temperature.", "The force constants were fitted to the forces in 114 randomly displaced supercells, with Born charges found by perturbation theory with r²SCAN.", "The strongest bonds set the cubic forces' share, which says little of a loosely held atom.", "The carriers' medians are weighted by the heat that each mode carries, and that of the free path needn't be the product of the other two. These medians follow whichever modes still carry the heat, so more scattering can raise them.", "Branches are counted from the lowest at each wavevector.", "The phonons' mesh has 1,521 wavevectors, and a listed mode's share of the heat is that of all its equivalent wavevectors together. The modes nearest Γ also stand for the longer waves that the mesh misses, so their shares, and those of the lowest frequencies, depend on the mesh. The four-phonon rates are sampled at random, so the lifetime and share of a mode that is scattered mostly that way can be far off.", "Tunnelling between branches is in the conductivity, and is left out of the shares of the heat and of the medians.", "Wavevectors q are in the reciprocal axes of the conventional cell.", "The vibrations are calculated without spin–orbit coupling, which can shift them with such heavy atoms.", "The remaining notes are on the crystal's structure and ground state.", "The ground state's two gaps alone don't show whether spin–orbit coupling has inverted the bands.", "Without spin–orbit coupling, the gap in r²SCAN+rVV10 of a compound of Pb, Bi or Po can be far wider than the real one, as it is in PbTe and Bi₂Te₃.", "With spin–orbit coupling a gap in r²SCAN+rVV10 is usually too narrow, unless the bands are inverted, so it needn't be nearer the real one than the gap without."], "caution": "Some of these results are doubtful; see the notes after them.", "values": {"conductivity_W_per_m_K": 0.46, "conductivity_by_axis_W_per_m_K": {"a": 0.46, "b": 0.46, "c": 0.44}, "isotopically_pure_conductivity_W_per_m_K": 0.46, "conductivity_in_100_nm_grains_W_per_m_K": 0.39, "conductivity_by_axis_within_one_100_nm_grain_W_per_m_K": {"a": 0.39, "b": 0.39, "c": 0.38}, "frequency_below_which_heat_is_carried_in_100_nm_grains_cm-1": {"50%": 20, "90%": 42}, "percent_of_heat_by_the_lowest_three_branches_in_100_nm_grains": 64, "lattice_thermal_diffusivity_mm2_per_s": 0.57, "isochoric_heat_capacity_MJ_per_m3_K": 0.8, "heat_carriers": {"median_free_path_nm": 9.3, "median_speed_km_per_s": 1.1, "median_lifetime_ps": 7.6, "percent_of_heat_capacity_that_carries_half_the_heat": 2.3}, "frequency_below_which_heat_is_carried_cm-1": {"50%": 18, "90%": 39}, "percent_of_heat_by_frequency_cm-1": {"0 to 10": 22, "10 to 20": 36, "20 to 30": 25, "30 to 40": 7, "40 to 50": 4, "50 to 60": 4, "over 60": 2}, "percent_of_heat_by_branch": {"1": 22, "2": 27, "3": 20, "4": 11, "5": 9, "6": 3, "7 to 21": 9}, "modes_that_carry_the_most_heat": [{"branch": 3, "at": "q = (1/13, 0, 0)", "equivalent_wavevectors": 6, "frequency_cm-1": 9, "speed_km_per_s": 2.0, "lifetime_ps": 55, "percent_of_heat": 4.8}, {"branch": 2, "at": "q = (1/13, 0, 0)", "equivalent_wavevectors": 6, "frequency_cm-1": 5, "speed_km_per_s": 1.1, "lifetime_ps": 120, "percent_of_heat": 3.0}, {"branch": 3, "at": "q = (0, 0, 1/3)", "equivalent_wavevectors": 2, "frequency_cm-1": 10, "speed_km_per_s": 2.6, "lifetime_ps": 47, "percent_of_heat": 1.8}, {"branch": 3, "at": "q = (0, 1/13, 1/3)", "equivalent_wavevectors": 6, "frequency_cm-1": 11, "speed_km_per_s": 2.0, "lifetime_ps": 22, "percent_of_heat": 1.6}, {"branch": 2, "at": "q = (1/13, 0, 1/3)", "equivalent_wavevectors": 6, "frequency_cm-1": 8, "speed_km_per_s": 1.4, "lifetime_ps": 42, "percent_of_heat": 1.5}, {"branch": 2, "at": "q = (1/13, 1/13, 1/3)", "equivalent_wavevectors": 12, "frequency_cm-1": 10, "speed_km_per_s": 1.5, "lifetime_ps": 21, "percent_of_heat": 1.4}, {"branch": 2, "at": "q = (0, 1/13, 1/3)", "equivalent_wavevectors": 6, "frequency_cm-1": 8, "speed_km_per_s": 1.4, "lifetime_ps": 41, "percent_of_heat": 1.4}, {"branch": 3, "at": "q = (1/13, 0, 1/3)", "equivalent_wavevectors": 6, "frequency_cm-1": 12, "speed_km_per_s": 1.9, "lifetime_ps": 19, "percent_of_heat": 1.3}], "heat_capacity_weighted_anharmonic_linewidth_percent_of_frequency": 4.9, "cubic_forces_at_classical_thermal_displacements_percent_of_harmonic": 29, "four_phonon_percent_of_heat_carrying_phonons_scattering": 18, "tunnelling_percent_of_conductivity": 12}, "structure": {"cell": {"a": 6.329, "c": 31.118}, "sites": [["Cs", "6c", 0, 0, 0.2062], ["Rb", "6c", 0, 0, 0.3724], ["Zn", "3a", 0, 0, 0], ["Bi", "6c", 0, 0, 0.0817]], "relaxed_in": "r²SCAN+rVV10", "starting_structure": "a calculated one from the Open Quantum Materials Database"}, "ground_state": {"method": "r²SCAN+rVV10", "program": "dft", "energy_above_hull_meV_per_atom": 16, "magnetic_order": "none"}, "notes_on_the_results": {"notes": ["The conductivity would be 21% higher without four-phonon scattering, and 4% lower in the relaxation-time approximation.", "Our own correction for the longest sound waves, which phono3py's mesh samples poorly, gives 7% of the conductivity.", "The grains' walls are taken to scatter every phonon. The conductivity in grains includes 0.05 W/(m K) of tunnelling, which was calculated again with the walls' scattering added to the modes' widths. The values by axis within one grain include tunnelling.", "Tunnelling isn't calculated again for the mean values without four-phonon scattering and with one isotope of each element, but is held at 0.05 W/(m K).", "By the fitted force constants, the lowest optical mode at Γ is 15 cm⁻¹, moving the atoms mostly perpendicular to c, with 64% of its kinetic energy on Bi, 26% on Cs and 10% on Rb; and the lowest mode of the waves that double the cell, at q = (0, 0, 3/2), is 8 cm⁻¹, moving the atoms mostly perpendicular to c, with 58% of its kinetic energy on Bi and 33% on Cs. Under 40 cm⁻¹ the fit can be off by tens of cm⁻¹, and can hide a weak instability. A mode can be low because its atoms are heavy, so these shares needn't show which atom is held most loosely.", "At 300 K its phonons are strongly damped. Heat then also shifts their frequencies, which is left out, and can change the value by a third or more.", "In its harmonic spectrum, by frozen waves, a mode at Γ or on the zone's boundary is too soft, beside the calculation's noise, to be sure of its frequency or that it's real."]}, "run_times": {"this_property": ["Drawing of randomly displaced supercells: 1 s on 4 vCPUs (AMD EPYC).", "r²SCAN+rVV10 single point, 102 runs: from 5 s (21 atoms, 2×2×2 k-mesh) to 54 s (35 atoms, 12 k-points) on 16 vCPUs, summing to 24 min.", "r²SCAN+rVV10 single point, 16 runs (21 atoms, 6 k-points): 31 to 37 s each on 4 vCPUs (Intel Xeon), summing to 9.0 min.", "r²SCAN DFPT permittivity and Born charges with their ground state (7 atoms, 64 k-points, further k-points of its own for the field's response): 23 s on 16 vCPUs (Intel Xeon).", "phono3py and FourPhonon, phonon Boltzmann transport with three-phonon scattering and randomly sampled four-phonon processes, after a fit of force constants to given forces (7 atoms, 1,521 three-phonon q-points): 3.5 min on 16 vCPUs (AMD EPYC).", "Together these used 7.9 vCPU-hours."]}}